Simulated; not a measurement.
{"material": "amorphous SiO₂/largely crystalline HfO₂ with an oxide layer of 75% Ag and 25% Mo", "family": "dipole layers between amorphous silica and largely crystalline hafnia", "design": {"dopant": "Mo", "codopant": "Ag", "share": 75}, "added_cations_1e14_per_cm2": {"Ag": 5.44, "Mo": 1.81}, "method": "Learned potentials made this structure. NEP89 quenched the two films, and PET-MAD relaxed them, and then, with every mass set to 25 u, melted the middle of the stack at 5000 K, held it at 3200 K for 4.5 ps, cooled it to 1400 K in 9 ps and then to 100 K, and relaxed it. r²SCAN at 500 eV (PAW, Γ point, dipole correction) then relaxed it for up to 12 steps, towards 0.12 eV/Å. Atoms tagged 0 stayed where the potentials put them, and those tagged 2 moved as one body. The undoped stacks' and crystalline oxides' values were calculated beforehand in the DFT code, with the same PAW files. A threshold shift is the vacuum step of a blank, which is the same stack with a layer of HfO₂, less this stack's.", "check_against_measurements": "This method missed its check: for six elements, differences between mean shifts were 0.32 V off, where 0.25 was allowed and predicting no change gives 0.44. That supports a large change's direction, and not its size. The other quantities are unchecked. No measured shift was compared for Ag. No measured shift was compared for Mo.", "limits": "There is no silicon channel, gate metal or fixed charge, and the layer was put at the interface by hand. The potentials have no explicit long-range electrostatics. PET-MAD's energies favour large dipoles more than r²SCAN's do, so it probably exaggerates differences between layers. The slab's free faces can set its gap. The melt's height is fixed by an assumed volume for each oxide, which the added thickness mostly repeats.", "note": "This is one small glass. Its step scatters from glass to glass by 0.6 to 1.2 V, depending on the layer, so only the mean of many is a prediction. A state's shares are as the DFT code divides it among the atoms, and another division would give other shares.", "zero_of_the_shifts": "The blank only adds HfO₂ to HfO₂, which should shift nothing, yet its vacuum step lies 0.26 ± 0.05 V from that of the stack with no layer, for an unknown cause. So the zero of these shifts is unsure by about that much, and those from the blank were mostly more negative than the measured ones.", "threshold_shift_of_all_cells_V": {"mean": -0.892, "standard_error": 0.084, "cells": 124, "mean_from_the_stack_with_no_layer": -0.617}, "r2SCAN": {"vacuum_step_hafnia_less_silica_eV": 0.38, "slab_gap_eV": 1.547, "highest_filled_state_shares": {"O": 0.39, "Si": 0.0, "Hf": 0.03, "Ag": 0.58, "Mo": 0.0}, "lowest_empty_state_shares": {"O": 0.37, "Si": 0.04, "Hf": 0.0, "Ag": 0.57, "Mo": 0.02}, "threshold_shift_V": -1.797, "largest_force_left_eV_per_angstrom": 0.103, "dopants": {"Ag": {"effective_coordination_number": 2.93, "oxygen_bond_angstrom": 2.285, "share_of_its_oxygens_on_Si": 0.56, "share_of_its_oxygens_on_Hf": 0.5}, "Mo": {"effective_coordination_number": 4.0, "oxygen_bond_angstrom": 1.787, "share_of_its_oxygens_on_Si": 0.44, "share_of_its_oxygens_on_Hf": 0.22}}, "Si_O_Si_bridges": 40, "oxygens_on_one_Si": 16, "O_O_bonds": 0}, "structure_from_the_learned_potentials": {"cell_angstrom": [10.5, 10.5, 29.0], "elements": "O O O O O O Si O O O O O Si Si O O Si O O Si O O Si Si O O O Si O Si Si O O O O O Si O O O Si O O Si Si Si O Si Si Si Si Si O O Si Si O O O O O Si O O Si O O O O O O O Hf O Hf Hf O Hf Hf Hf O Hf O O O O O O O Hf Hf O Hf Hf O O O O Hf O O O Hf O O O O Hf O O O O O Hf O O O Hf Hf Hf O Hf O O O Hf Hf O O O O O O O O O O Hf Hf O O O Hf O Ag O Ag O Ag Mo O O O O O Ag O Ag O Ag Mo", "tags": "11011101000011110100001111110101011001101010001011111001111110011000000121112121222212212121211121221121211211122111211112222122112212222121112211111111111111111", "positions_angstrom": [[5.628, 0.792, 13.666], [3.096, 9.938, 13.038], [5.738, 10.232, 6.225], [4.951, 5.439, 13.046], [3.326, 2.037, 13.251], [3.884, 0.735, 10.886], [6.43, 6.566, 7.453], [2.673, 7.851, 11.425], [1.25, 0.537, 7.338], [0.655, 1.933, 5.218], [3.642, 8.702, 6.663], [6.142, 5.999, 8.975], [4.902, 2.248, 13.664], [4.968, 6.485, 9.962], [10.066, 1.305, 9.019], [4.308, 7.812, 13.594], [0.728, 7.141, 7.854], [2.255, 1.849, 9.338], [9.621, 7.134, 5.308], [8.644, 1.46, 8.192], [10.139, 5.967, 7.612], [3.02, 0.403, 5.545], [5.584, 4.487, 11.893], [0.094, 10.481, 12.279], [7.394, 4.556, 14.74], [9.149, 0.559, 11.97], [9.376, 5.631, 13.478], [10.475, 3.428, 16.693], [0.461, 9.756, 5.112], [5.474, 6.983, 12.864], [0.999, 1.764, 8.375], [4.71, 4.972, 10.593], [2.16, 6.698, 7.202], [0.942, 7.376, 9.442], [0.425, 2.356, 17.87], [4.944, 6.432, 6.739], [1.363, 0.512, 5.722], [7.69, 2.349, 9.135], [7.214, 4.794, 12.027], [7.773, 0.113, 7.966], [3.135, 0.479, 9.44], [8.379, 9.39, 5.796], [8.892, 3.267, 16.568], [7.14, 9.61, 6.853], [4.124, 10.233, 6.602], [3.674, 7.267, 7.374], [4.383, 0.632, 15.89], [10.28, 2.947, 6.202], [1.526, 8.487, 10.452], [7.733, 5.472, 13.496], [2.874, 8.334, 12.976], [5.868, 0.243, 15.208], [6.668, 4.708, 17.784], [0.056, 8.493, 7.259], [9.87, 8.713, 5.806], [2.897, 0.831, 12.277], [0.332, 9.126, 11.34], [1.553, 7.955, 13.76], [5.181, 3.101, 14.986], [6.987, 6.955, 13.456], [7.088, 1.198, 15.735], [9.252, 5.818, 6.255], [8.962, 2.128, 6.74], [5.474, 7.363, 11.252], [4.289, 0.558, 17.504], [9.746, 4.379, 5.612], [3.961, 7.389, 8.969], [6.796, 8.162, 7.516], [7.65, 5.815, 6.661], [4.055, 0.388, 8.096], [0.745, 3.134, 7.518], [2.236, 9.656, 9.564], [5.127, 6.756, 22.357], [6.888, 2.246, 18.247], [4.613, 8.052, 16.396], [6.948, 3.254, 16.27], [5.127, 2.872, 23.831], [6.768, 7.979, 19.761], [3.377, 4.168, 23.461], [1.491, 0.444, 18.421], [1.627, 2.873, 23.833], [6.878, 9.42, 23.458], [10.377, 0.39, 22.072], [6.877, 2.919, 21.876], [4.746, 6.145, 16.207], [5.13, 8.125, 23.828], [5.127, 0.065, 23.883], [0.283, 10.217, 13.865], [3.375, 2.918, 21.876], [1.627, 5.908, 18.576], [3.377, 9.419, 23.458], [5.773, 0.06, 17.839], [6.875, 4.169, 23.461], [10.336, 3.029, 19.806], [5.318, 9.44, 20.086], [1.455, 4.252, 19.839], [3.377, 0.391, 22.069], [1.62, 1.694, 20.151], [8.625, 6.755, 22.359], [10.381, 8.169, 21.872], [6.001, 7.583, 17.927], [8.054, 9.52, 19.552], [10.378, 9.416, 23.46], [10.181, 10.191, 18.426], [3.378, 5.641, 22.072], [0.061, 7.23, 18.402], [5.206, 1.738, 20.288], [1.627, 6.755, 22.356], [5.978, 9.15, 15.365], [10.328, 8.354, 15.955], [3.316, 7.193, 18.177], [8.628, 8.124, 23.83], [8.627, 0.066, 23.888], [7.028, 3.512, 19.734], [5.116, 4.258, 19.846], [3.267, 4.591, 18.166], [10.378, 2.916, 21.879], [6.678, 0.529, 19.53], [10.1, 8.594, 19.703], [3.375, 3.153, 19.683], [0.475, 4.878, 17.164], [5.128, 1.506, 22.358], [3.378, 8.168, 21.874], [1.627, 5.314, 23.884], [5.127, 5.315, 23.885], [4.954, 5.719, 18.313], [1.627, 1.505, 22.36], [8.628, 2.874, 23.833], [3.452, 1.815, 18.117], [5.042, 6.838, 20.205], [8.624, 5.315, 23.887], [6.876, 5.641, 22.071], [1.887, 6.925, 20.298], [6.881, 8.169, 21.873], [1.627, 8.123, 23.827], [6.88, 0.393, 22.07], [1.628, 0.064, 23.886], [3.413, 8.466, 19.795], [10.376, 4.169, 23.462], [1.592, 9.441, 19.85], [3.348, 9.838, 18.075], [8.564, 7.107, 20.255], [8.629, 1.506, 22.362], [10.375, 5.641, 22.073], [8.675, 0.3, 16.996], [8.864, 4.307, 19.594], [6.064, 1.522, 10.299], [1.802, 5.154, 13.493], [8.12, 10.034, 10.393], [1.113, 9.2, 15.273], [2.734, 8.491, 15.854], [0.496, 3.251, 15.113], [5.428, 2.935, 12.239], [8.469, 1.771, 20.245], [1.36, 0.156, 16.337], [3.444, 4.839, 15.023], [0.066, 3.444, 12.249], [8.697, 6.02, 17.823], [1.356, 0.967, 11.831], [8.653, 2.693, 11.202], [0.285, 4.39, 13.647]]}, "structure_after_r2SCAN": {"cell_angstrom": [10.5, 10.5, 29.0], "elements": "O O O O O O Si O O O O O Si Si O O Si O O Si O O Si Si O O O Si O Si Si O O O O O Si O O O Si O O Si Si Si O Si Si Si Si Si O O Si Si O O O O O Si O O Si O O O O O O O Hf O Hf Hf O Hf Hf Hf O Hf O O O O O O O Hf Hf O Hf Hf O O O O Hf O O O Hf O O O O Hf O O O O O Hf O O O Hf Hf Hf O Hf O O O Hf Hf O O O O O O O O O O Hf Hf O O O Hf O Ag O Ag O Ag Mo O O O O O Ag O Ag O Ag Mo", "tags": "11011101000011110100001111110101011001101010001011111001111110011000000121112121222212212121211121221121211211122111211112222122112212222121112211111111111111111", "positions_angstrom": [[5.365, 0.872, 13.728], [2.91, 10.019, 13.033], [5.738, 10.232, 6.225], [4.759, 5.52, 13.024], [3.132, 2.141, 13.157], [3.826, 0.744, 10.891], [6.43, 6.566, 7.453], [2.545, 7.913, 11.441], [1.25, 0.537, 7.338], [0.655, 1.933, 5.218], [3.642, 8.702, 6.663], [6.142, 5.999, 8.975], [4.682, 2.338, 13.66], [4.952, 6.487, 9.96], [10.064, 1.304, 9.005], [4.134, 7.902, 13.576], [0.728, 7.141, 7.854], [2.278, 1.871, 9.296], [9.621, 7.134, 5.308], [8.644, 1.46, 8.192], [10.139, 5.967, 7.612], [3.02, 0.403, 5.545], [5.459, 4.551, 11.933], [-0.052, 10.554, 12.16], [7.097, 4.708, 14.813], [9.018, 0.651, 11.798], [9.176, 5.698, 13.568], [10.107, 3.594, 16.756], [0.461, 9.756, 5.112], [5.296, 7.063, 12.873], [0.999, 1.764, 8.375], [4.656, 4.985, 10.57], [2.16, 6.698, 7.202], [0.913, 7.381, 9.434], [0.05, 2.528, 17.926], [4.944, 6.432, 6.739], [1.363, 0.512, 5.722], [7.673, 2.356, 9.11], [7.071, 4.88, 12.095], [7.773, 0.113, 7.966], [3.118, 0.477, 9.436], [8.379, 9.39, 5.796], [8.525, 3.431, 16.647], [7.14, 9.61, 6.853], [4.124, 10.233, 6.602], [3.674, 7.267, 7.374], [4.018, 0.786, 15.91], [10.28, 2.947, 6.202], [1.438, 8.535, 10.434], [7.532, 5.577, 13.578], [2.683, 8.409, 12.999], [5.531, 0.376, 15.301], [6.27, 4.879, 17.845], [0.056, 8.493, 7.259], [9.87, 8.713, 5.806], [2.755, 0.886, 12.228], [0.196, 9.189, 11.233], [1.345, 8.049, 13.745], [4.902, 3.224, 14.966], [6.797, 7.058, 13.488], [6.739, 1.35, 15.815], [9.252, 5.818, 6.255], [8.962, 2.128, 6.74], [5.391, 7.396, 11.242], [3.87, 0.729, 17.529], [9.746, 4.379, 5.612], [3.961, 7.389, 8.969], [6.796, 8.162, 7.516], [7.65, 5.815, 6.661], [4.055, 0.388, 8.096], [0.745, 3.134, 7.518], [2.196, 9.668, 9.527], [4.68, 6.974, 22.409], [6.436, 2.428, 18.295], [4.288, 8.199, 16.485], [6.593, 3.407, 16.359], [4.679, 3.09, 23.882], [6.357, 8.179, 19.83], [2.929, 4.386, 23.512], [1.074, 0.619, 18.454], [1.18, 3.09, 23.884], [6.431, 9.637, 23.51], [9.93, 0.607, 22.124], [6.429, 3.136, 21.928], [4.395, 6.3, 16.272], [4.682, 8.342, 23.88], [4.679, 0.282, 23.934], [0.082, 10.317, 13.753], [2.928, 3.135, 21.927], [1.221, 6.097, 18.613], [2.93, 9.636, 23.51], [5.347, 0.221, 17.884], [6.427, 4.386, 23.512], [9.92, 3.23, 19.862], [4.882, 9.635, 20.13], [1.014, 4.457, 19.873], [2.93, 0.608, 22.12], [1.2, 1.892, 20.193], [8.178, 6.972, 22.41], [9.933, 8.386, 21.923], [5.644, 7.732, 17.999], [7.623, 9.726, 19.598], [9.93, 9.634, 23.511], [9.772, 10.347, 18.447], [2.931, 5.858, 22.123], [-0.35, 7.414, 18.432], [4.747, 1.93, 20.329], [1.179, 6.972, 22.408], [5.653, 9.29, 15.459], [10.067, 8.468, 15.888], [2.931, 7.378, 18.217], [8.18, 8.341, 23.881], [8.179, 0.283, 23.939], [6.628, 3.7, 19.786], [4.707, 4.439, 19.911], [2.867, 4.766, 18.236], [9.93, 3.134, 21.93], [6.228, 0.721, 19.591], [9.682, 8.764, 19.742], [2.959, 3.322, 19.734], [0.123, 5.053, 17.167], [4.681, 1.723, 22.409], [2.931, 8.385, 21.925], [1.179, 5.532, 23.935], [4.679, 5.532, 23.936], [4.554, 5.883, 18.403], [1.179, 1.722, 22.411], [8.181, 3.091, 23.884], [3.048, 1.996, 18.139], [4.616, 7.041, 20.26], [8.176, 5.532, 23.938], [6.428, 5.858, 22.122], [1.452, 7.133, 20.332], [6.433, 8.386, 21.924], [1.179, 8.34, 23.879], [6.432, 0.61, 22.122], [1.18, 0.281, 23.937], [2.98, 8.659, 19.847], [9.928, 4.386, 23.514], [1.165, 9.644, 19.896], [2.92, 10.02, 18.107], [8.141, 7.303, 20.305], [8.182, 1.723, 22.413], [9.927, 5.858, 22.124], [8.296, 0.421, 17.025], [8.455, 4.504, 19.628], [6.002, 1.708, 10.313], [1.594, 5.188, 13.549], [7.854, 10.01, 10.451], [0.836, 9.36, 15.245], [2.457, 8.693, 15.832], [0.146, 3.337, 15.192], [5.308, 2.993, 12.255], [8.014, 1.984, 20.291], [0.968, 0.297, 16.348], [3.195, 4.951, 15.076], [-0.136, 3.465, 12.333], [8.271, 6.248, 17.808], [1.236, 1.005, 11.706], [8.555, 2.85, 11.167], [0.066, 4.446, 13.713]]}, "run_times": ["melt and quench of 2 cells with the learned potential PET-MAD, 64 runs (161 atoms): 1,907 to 6,423 s each on 4 vCPUs (AMD EPYC, Intel Xeon).", "r²SCAN relaxation, 124 runs (161 atoms): 119 to 1,151 s each on 16 vCPUs (AMD EPYC, Intel Xeon).", "HSE06 single point, 4 runs (161 atoms): 482 to 932 s each on 16 vCPUs (AMD EPYC, Intel Xeon)."]}